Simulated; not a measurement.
{"formula": "HfPd3Ga2", "space_group": "P-3m1", "property": "Bader charges", "method": {"name": "r²SCAN, with Bader's analysis of the density", "program": "our DFT code", "known_error": "In our tests on over 100 crystals, our DFT code's and VASP's mean charges of an element differed by 0.01 e in the median, and by about 0.3 e at most, in perchlorates, where our DFT code's match a calculation with all the electrons."}, "notes": ["Sites are numbered by element in the order of the structure's list, and are given only where an element's atoms differ by 0.05 e or more.", "A Bader charge is not an oxidation state: in a salt it's usually smaller, and in an alloy it also counts how the atoms share the space.", "Our own script averages the atoms' charges, and gives any maximum of the density on a bond between two like atoms of a non-metal or metalloid to those atoms.", "Electrons between the atoms, as in an electride, count as an atom's unless the density has a maximum there.", "The values leave out spin–orbit coupling."], "values": {"mean_charges_e": {"Hf": 1.78, "Pd": -0.83, "Ga": 0.36}, "charges_of_unlike_sites_e": {"Pd1": -0.93, "Pd2": -0.57, "Pd3": -1.0, "Ga1": 0.21, "Ga2": 0.64, "Ga3": 0.29}, "mean_basin_volumes_Å3": {"Hf": 12.9, "Pd": 18.2, "Ga": 13.4}}, "structure": {"cell": {"a": 4.44, "c": 11.042}, "sites": [["Hf", "2d", "1/3", "2/3", 0.1737], ["Pd", "2c", 0, 0, 0.2754], ["Pd", "2d", "1/3", "2/3", 0.4289], ["Pd", "2d", "1/3", "2/3", 0.9266], ["Ga", "1a", 0, 0, 0], ["Ga", "1b", 0, 0, 0.5], ["Ga", "2d", "1/3", "2/3", 0.6756]], "relaxed_in": "r²SCAN", "starting_structure": "a calculated one from the Alexandria database"}, "ground_state": {"method": "r²SCAN", "program": "our DFT code", "energy_above_hull_meV_per_atom": 68, "magnetic_order": "none"}, "run_times": {"this_property": ["Our DFT code, r²SCAN single point with Bader charges (12 atoms, 605 k-points): 55 s on 4 vCPUs (Intel Xeon)."]}}